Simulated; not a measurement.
{"formula": "NbVCoPt", "space_group": "Pmmm", "property": "altermagnetism and spin splitting", "method": {"name": "r²SCAN", "program": "dft", "known_error": "Its classing of a given order agreed with a second analysis for all 137 antiferromagnets in our tests, so it is as sure as the calculated order and structure."}, "notes": ["The values leave out spin–orbit coupling.", "The remaining notes are on the crystal's structure and ground state.", "r²SCAN puts the magnetic metals Cr, Fe and Co too low in energy beside many of their compounds, so one that has been made can seem unstable, most of all where that element is among its competing phases.", "r²SCAN can give a metal moments that are too large, or that the real one lacks, and can choose the wrong order."], "caution": "The crystal's structure or ground state is in some doubt; see the notes after the results.", "values": {"is_altermagnet": false, "largest_spin_moment_within_a_sphere_μB": 1.34}, "structure": {"cell": {"a": 3.798, "b": 3.835, "c": 3.911}, "sites": [["Nb", "1a", 0, 0, 0], ["V", "1d", 0.5, 0, 0.5], ["Co", "1f", 0.5, 0.5, 0], ["Pt", "1g", 0, 0.5, 0.5]], "relaxed_in": "r²SCAN", "starting_structure": "a calculated one from the Alexandria database"}, "ground_state": {"method": "r²SCAN", "program": "dft", "energy_above_hull_meV_per_atom": 86, "magnetic_order": "antiferromagnetic"}, "notes_on_the_results": {"notes": ["In the calculated order, spins are opposed in half of the Co–V pairs at 2.74 Å and in none of the Co–Co pairs at 3.80 Å. The real crystal's pattern can be another.", "It isn't an altermagnet, since a translation takes one spin's atoms to the other's, which makes the two spins' bands the same at every k-point. None of the orders that were searched is one.", "The remaining notes are on the crystal's structure and ground state.", "In its magnetic order, a distortion strains the crystal by up to 0.2%, which is averaged out in the structure that is given."]}}